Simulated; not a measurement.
{"formula": "KFePO4", "space_group": "P2_1/c", "property": "Bader charges", "method": {"name": "r²SCAN+U (U = 2.5 eV on Fe), with Bader's analysis of the density", "program": "our DFT code", "known_error": "In our tests on over 100 crystals, our DFT code's and VASP's mean charges of an element differed by 0.01 e in the median, and by about 0.3 e at most, in perchlorates, where our DFT code's match a calculation with all the electrons."}, "notes": ["A Bader charge is not an oxidation state: in a salt it's usually smaller, and in an alloy it also counts how the atoms share the space.", "Our own script averages the atoms' charges, and gives any maximum of the density on a bond between two like atoms of a non-metal or metalloid to those atoms.", "The remaining notes are on the crystal's structure and ground state.", "In our tests on oxides, the gap in r²SCAN with a U missed measured ones by 0.5 eV on average, and was about as often too wide as too narrow.", "r²SCAN+U can choose the wrong magnetic order, or give one to a crystal that really has none."], "caution": "The crystal's structure or ground state is in some doubt; see the notes after the results.", "structure": {"cell": {"a": 9.632, "b": 8.683, "c": 11.035, "beta": 116.62}, "sites": [["K", "4e", 0.0323, 0.0041, 0.3422], ["K", "4e", 0.437, 0.5262, 0.1735], ["Fe", "4e", 0.1498, 0.6278, 0.5594], ["Fe", "4e", 0.3486, 0.1526, 0.9563], ["P", "4e", 0.1946, 0.191, 0.1491], ["P", "4e", 0.3017, 0.7179, 0.371], ["O", "4e", 0.0391, 0.1073, 0.1171], ["O", "4e", 0.1699, 0.1566, 0.5768], ["O", "4e", 0.185, 0.7082, 0.7371], ["O", "4e", 0.2631, 0.7286, 0.9854], ["O", "4e", 0.2827, 0.0742, 0.0982], ["O", "4e", 0.2867, 0.5413, 0.3524], ["O", "4e", 0.29, 0.2014, 0.3041], ["O", "4e", 0.4689, 0.7336, 0.9029]], "relaxed_in": "r²SCAN+U (U = 2.5 eV on Fe)", "starting_structure": "a calculated one from the Materials Project"}, "values": {"mean_charges_e": {"K": 0.88, "Fe": 1.48, "P": 3.86, "O": -1.56}, "mean_basin_volumes_Å3": {"K": 20.2, "Fe": 12.5, "P": 2.8, "O": 16.8}}, "ground_state": {"method": "r²SCAN+U", "program": "our DFT code", "energy_above_hull_meV_per_atom": 0, "magnetic_order": "ferrimagnetic"}, "notes_on_the_results": {"notes": ["The remaining notes are on the crystal's structure and ground state.", "The lowest calculated mixture of competing phases rests on the fitted energy of Fe, with which that metal's compounds are usually off by 0.1 eV for each of its atoms, and seldom by over 0.3. Alloys and other metal-rich compounds of Fe are left out in r²SCAN+U, and one of them might lower the mixture.", "Its opposed Fe moments are equal, as in an antiferromagnet, and it counts as ferrimagnetic only because no symmetry relates their sites."]}, "run_times": {"this_property": ["Our DFT code, r²SCAN+U single point with Bader charges (56 atoms, 60 k-points, spin-polarised): 3.7 min on 16 vCPUs (AMD EPYC)."]}}